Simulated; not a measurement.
{"formula": "RaMnS2", "space_group": "Cmcm", "property": "band gap", "method": {"name": "HSE06, without phonons or spin–orbit coupling, but for the values that name the coupling", "program": "dft", "known_error": "In our tests on eight chalcogenides of divalent manganese, HSE06 missed the measured gap by 0.3 eV on average, and was about 1 eV too narrow in the one oxide."}, "notes": ["Whether the gap is direct is judged in the zone of the magnetic cell, which is 4 times as large as the crystal's primitive cell and folds its bands.", "Excitations within a partly filled d shell can absorb light far below this gap.", "That is with the moments along c, and is only an estimate, since a magnet's band edges may be other states in the two methods.", "The remaining notes are on the crystal's structure and ground state.", "Nearly all the compounds of Ra from which the hull is built are copies of like elements' compounds, so a missing competing phase is likelier than usual.", "r²SCAN+rVV10 can choose the wrong magnetic order, or give one to a crystal that really has none."], "structure": {"cell": {"a": 4.162, "b": 14.299, "c": 7.044}, "sites": [["Ra", "4c", 0, 0.3728, 0.25], ["Mn", "4c", 0, 0.1086, 0.25], ["S", "4a", 0, 0, 0], ["S", "4c", 0, 0.6942, 0.25]], "relaxed_in": "r²SCAN+rVV10", "starting_structure": "a guess, made by putting other elements into another crystal's structure, with its cell estimated from like compounds, by learned potentials and a fit to DFT's volumes"}, "values": {"band_gap_eV": 2.97, "gap_type": "direct", "least_direct_gap_eV": 2.97, "band_gap_with_spin_orbit_eV": 2.98}, "ground_state": {"method": "r²SCAN+rVV10", "program": "dft", "energy_above_hull_meV_per_atom": 0, "band_gap_eV": 2.11, "band_gap_with_spin_orbit_eV": 2.12, "magnetic_order": "antiferromagnetic"}, "notes_on_the_results": {"notes": ["The gap with spin–orbit coupling is HSE06's, plus the 0.01 eV that the coupling adds to the gap in r²SCAN+rVV10 on this structure.", "The remaining notes are on the crystal's structure and ground state.", "The crystal's relaxation began in space group Pnma with 16 atoms in the primitive cell, and ended within 0.03 Å of the higher symmetry of space group Cmcm."]}, "run_times": {"this_property": ["HSE06 single point (32 atoms, 4 k-points, spin-polarised): 41 s on 32 vCPUs (Intel Xeon)."]}}